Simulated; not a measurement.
{"series": "Ions by the loss of H from MH2(PMe3), in the gas", "what_changes": "the central atom, M", "about": "These values are gathered from the members' own records, and the series may have further members that aren't given here. A pair of members is compared in the methods that have both. The methods disagree on it if two put it in opposite orders, each by more than any stated margin, and it's otherwise too close to tell if one is within that margin. Signs are counted likewise. A percentage is null where the mean size is within the margin. Agreement between methods doesn't show that they're right.", "quantities": [{"quantity": "the threshold at 0 K of dissociative attachment, with the electron on what is lost, in eV", "methods_and_checks": ["A threshold is the least energy that an electron has to bring for the parts at rest, with no barrier or resonance calculated, and a negative one means that the step gives out energy. Single points in PySCF, in a triple-zeta basis with diffuse functions (quadruple zeta for CCSD(T)), on ωB97X-D3(BJ) structures, with a shared spin–orbit shift and, unless the value is vertical, zero-point energy. A member may never have been made. Each ion has the lowest form that any start reached. Other isomers weren't searched for, and may lie lower. Thresholds of attachment aren't checked against measurements."], "members": [{"member": "e⁻ + SiH2(PMe3) → SiH(PMe3) + H⁻", "ωB97M-V": 2.51, "PBE0-D3(BJ)": 2.51, "r²SCAN-D4": 2.41, "B2GP-PLYP-D3(BJ)": 2.64, "CCSD(T)": 2.5}, {"member": "e⁻ + GeH2(PMe3) → GeH(PMe3) + H⁻", "ωB97M-V": 2.19, "PBE0-D3(BJ)": 2.25, "r²SCAN-D4": 2.18, "B2GP-PLYP-D3(BJ)": 2.37, "CCSD(T)": 2.25}, {"member": "e⁻ + SnH2(PMe3) → SnH(PMe3) + H⁻", "ωB97M-V": 1.95, "PBE0-D3(BJ)": 2.0, "r²SCAN-D4": 1.94, "B2GP-PLYP-D3(BJ)": 2.09, "CCSD(T)": 1.98}], "agreement": {"margin": 0.05, "all methods": {"on_each_member's_sign": {"agree": 3, "disagree": 0}, "on_each_pair's_order": {"agree": 3, "disagree": 0}}, "PBE0-D3(BJ) against ωB97M-V": {"on_each_member's_sign": {"agree": 3, "disagree": 0}, "on_each_pair's_order": {"agree": 3, "disagree": 0}, "mean_difference": 0.0367, "mean_absolute_difference_as_percent_of_the_mean_size": 1.7, "mean_absolute_difference_in_changes_between_members_as_percent_of_their_mean_size": 10.7}, "r²SCAN-D4 against ωB97M-V": {"on_each_member's_sign": {"agree": 3, "disagree": 0}, "on_each_pair's_order": {"agree": 3, "disagree": 0}, "mean_difference": -0.04, "mean_absolute_difference_as_percent_of_the_mean_size": 1.8, "mean_absolute_difference_in_changes_between_members_as_percent_of_their_mean_size": 16.1}, "B2GP-PLYP-D3(BJ) against ωB97M-V": {"on_each_member's_sign": {"agree": 3, "disagree": 0}, "on_each_pair's_order": {"agree": 3, "disagree": 0}, "mean_difference": 0.15, "mean_absolute_difference_as_percent_of_the_mean_size": 6.8, "mean_absolute_difference_in_changes_between_members_as_percent_of_their_mean_size": 8.9}, "CCSD(T) against ωB97M-V": {"on_each_member's_sign": {"agree": 3, "disagree": 0}, "on_each_pair's_order": {"agree": 3, "disagree": 0}, "mean_difference": 0.0267, "mean_absolute_difference_as_percent_of_the_mean_size": 1.5, "mean_absolute_difference_in_changes_between_members_as_percent_of_their_mean_size": 12.5}}}, {"quantity": "the threshold at 0 K of dissociative ionisation, in eV", "methods_and_checks": ["A threshold is the least energy that an electron has to bring for the parts at rest, with no barrier or resonance calculated, and a negative one means that the step gives out energy. Single points in PySCF, in a triple-zeta basis with diffuse functions (quadruple zeta for CCSD(T)), on ωB97X-D3(BJ) structures, with a shared spin–orbit shift and, unless the value is vertical, zero-point energy. A member may never have been made. Each ion has the lowest form that any start reached. Other isomers weren't searched for, and may lie lower. The check that follows covers only the members that are marked as within it. On 16 measured thresholds of dissociative ionisation (of halomethanes, three hydrides and three carbonyls), ωB97M-V is off by a mean of 0.25 eV (2.1%), which passes the limit of 3% that was set beforehand, as do its trends."], "members": [{"member": "e⁻ + SiH2(PMe3) → SiH(PMe3)⁺ + H + 2 e⁻", "ωB97M-V": 9.37, "PBE0-D3(BJ)": 9.42, "r²SCAN-D4": 9.56, "B2GP-PLYP-D3(BJ)": 9.32, "CCSD(T)": 9.46}, {"member": "e⁻ + GeH2(PMe3) → GeH(PMe3)⁺ + H + 2 e⁻", "ωB97M-V": 9.01, "PBE0-D3(BJ)": 8.98, "r²SCAN-D4": 9.16, "B2GP-PLYP-D3(BJ)": 8.95, "CCSD(T)": 9.12}, {"member": "e⁻ + SnH2(PMe3) → SnH(PMe3)⁺ + H + 2 e⁻", "ωB97M-V": 8.57, "PBE0-D3(BJ)": 8.47, "r²SCAN-D4": 8.62, "B2GP-PLYP-D3(BJ)": 8.42, "CCSD(T)": 8.6}], "agreement": {"margin": 0.05, "all methods": {"on_each_member's_sign": {"agree": 3, "disagree": 0}, "on_each_pair's_order": {"agree": 3, "disagree": 0}}, "PBE0-D3(BJ) against ωB97M-V": {"on_each_member's_sign": {"agree": 3, "disagree": 0}, "on_each_pair's_order": {"agree": 3, "disagree": 0}, "mean_difference": -0.0267, "mean_absolute_difference_as_percent_of_the_mean_size": 0.7, "mean_absolute_difference_in_changes_between_members_as_percent_of_their_mean_size": 18.8}, "r²SCAN-D4 against ωB97M-V": {"on_each_member's_sign": {"agree": 3, "disagree": 0}, "on_each_pair's_order": {"agree": 3, "disagree": 0}, "mean_difference": 0.13, "mean_absolute_difference_as_percent_of_the_mean_size": 1.4, "mean_absolute_difference_in_changes_between_members_as_percent_of_their_mean_size": 17.5}, "B2GP-PLYP-D3(BJ) against ωB97M-V": {"on_each_member's_sign": {"agree": 3, "disagree": 0}, "on_each_pair's_order": {"agree": 3, "disagree": 0}, "mean_difference": -0.0867, "mean_absolute_difference_as_percent_of_the_mean_size": 1.0, "mean_absolute_difference_in_changes_between_members_as_percent_of_their_mean_size": 12.5}, "CCSD(T) against ωB97M-V": {"on_each_member's_sign": {"agree": 3, "disagree": 0}, "on_each_pair's_order": {"agree": 3, "disagree": 0}, "mean_difference": 0.0767, "mean_absolute_difference_as_percent_of_the_mean_size": 0.9, "mean_absolute_difference_in_changes_between_members_as_percent_of_their_mean_size": 10.0}}}, {"quantity": "the threshold at 0 K of dissociative attachment, with the electron on what remains, in eV", "methods_and_checks": ["A threshold is the least energy that an electron has to bring for the parts at rest, with no barrier or resonance calculated, and a negative one means that the step gives out energy. Single points in PySCF, in a triple-zeta basis with diffuse functions (quadruple zeta for CCSD(T)), on ωB97X-D3(BJ) structures, with a shared spin–orbit shift and, unless the value is vertical, zero-point energy. A member may never have been made. Each ion has the lowest form that any start reached. Other isomers weren't searched for, and may lie lower. Thresholds of attachment aren't checked against measurements."], "members": [{"member": "e⁻ + SiH2(PMe3) → SiH(PMe3)⁻ + H", "ωB97M-V": 2.84, "PBE0-D3(BJ)": 2.7, "r²SCAN-D4": 2.68, "B2GP-PLYP-D3(BJ)": 2.75, "CCSD(T)": 2.69}, {"member": "e⁻ + GeH2(PMe3) → GeH(PMe3)⁻ + H", "ωB97M-V": 2.64, "PBE0-D3(BJ)": 2.52, "r²SCAN-D4": 2.52, "B2GP-PLYP-D3(BJ)": 2.53, "CCSD(T)": 2.5}, {"member": "e⁻ + SnH2(PMe3) → SnH(PMe3)⁻ + H", "note": "The triplet of SnH(PMe3)⁻ lies too close to its singlet to be sure of its spin.", "ωB97M-V": 2.33, "PBE0-D3(BJ)": 2.2, "r²SCAN-D4": 2.22, "B2GP-PLYP-D3(BJ)": 2.2, "CCSD(T)": 2.19}], "agreement": {"margin": 0.05, "all methods": {"on_each_member's_sign": {"agree": 3, "disagree": 0}, "on_each_pair's_order": {"agree": 3, "disagree": 0}}, "PBE0-D3(BJ) against ωB97M-V": {"on_each_member's_sign": {"agree": 3, "disagree": 0}, "on_each_pair's_order": {"agree": 3, "disagree": 0}, "mean_difference": -0.13, "mean_absolute_difference_as_percent_of_the_mean_size": 5.0, "mean_absolute_difference_in_changes_between_members_as_percent_of_their_mean_size": 3.9}, "r²SCAN-D4 against ωB97M-V": {"on_each_member's_sign": {"agree": 3, "disagree": 0}, "on_each_pair's_order": {"agree": 3, "disagree": 0}, "mean_difference": -0.13, "mean_absolute_difference_as_percent_of_the_mean_size": 5.0, "mean_absolute_difference_in_changes_between_members_as_percent_of_their_mean_size": 9.8}, "B2GP-PLYP-D3(BJ) against ωB97M-V": {"on_each_member's_sign": {"agree": 3, "disagree": 0}, "on_each_pair's_order": {"agree": 3, "disagree": 0}, "mean_difference": -0.11, "mean_absolute_difference_as_percent_of_the_mean_size": 4.2, "mean_absolute_difference_in_changes_between_members_as_percent_of_their_mean_size": 7.8}, "CCSD(T) against ωB97M-V": {"on_each_member's_sign": {"agree": 3, "disagree": 0}, "on_each_pair's_order": {"agree": 3, "disagree": 0}, "mean_difference": -0.143, "mean_absolute_difference_as_percent_of_the_mean_size": 5.5, "mean_absolute_difference_in_changes_between_members_as_percent_of_their_mean_size": 2.0}}}]}